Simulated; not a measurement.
{"formula": "HfTi2Ga2", "space_group": "P4/mbm", "property": "electric field gradients and quadrupole couplings", "method": {"name": "r²SCAN", "program": "dft", "known_error": "In our tests on 74 crystals, none a known magnet or with a U, 83 quadrupole couplings lay typically 10% from the measured ones, but small ones can be far off, and in four salts with nearly degenerate d orbitals Fe's Mössbauer splittings were mostly 1.6 to 3 times too large."}, "notes": ["The gradients are for atoms at rest. Vzz is the tensor's principal value of largest size. A coupling is the size of eQVzz/h, for the isotope's tabulated quadrupole moment Q (Stone, IAEA, INDC(NDS)-0833, 2021).", "Spin–orbit coupling is left out, which can move the gradients at and beside Hf. In our tests it moved some heavy elements' by next to nothing, and Bi's in Bi₂Se₃ by over half.", "The gradients are those of the magnetic state, whose order, uneven filling of the orbitals or slight distortion can give a site a gradient or an asymmetry that the structure's symmetry forbids. Where it makes a site's atoms differ, the largest is given. An NQR line leaves out the hyperfine field of that order, which would split it.", "The remaining notes are on the crystal's structure and ground state.", "r²SCAN can give a metal moments that are too large, or that the real one lacks, and can choose the wrong order."], "caution": "Some of these results are doubtful; see the notes after them.", "structure": {"cell": {"a": 7.247, "c": 3.278}, "sites": [["Hf", "2a", 0, 0, 0], ["Ti", "4h", 0.1767, 0.6767, 0.5], ["Ga", "4g", 0.3775, 0.8775, 0]], "relaxed_in": "r²SCAN", "starting_structure": "a calculated one from the Alexandria database"}, "values": {"sites": {"Hf": {"Vzz_1e21_V_per_m2": 1.16, "asymmetry": 0.0, "isotope": "177Hf", "quadrupole_coupling_size_MHz": 94.9, "highest_NQR_line_MHz": 20.3}, "Ti": {"Vzz_1e21_V_per_m2": -2.7, "asymmetry": 0.42, "isotope": "49Ti", "quadrupole_coupling_size_MHz": 16.1, "highest_NQR_line_MHz": 3.39}, "Ga": {"Vzz_1e21_V_per_m2": 6.1, "asymmetry": 0.45, "Vzz_axis": "along c", "isotope": "69Ga", "quadrupole_coupling_size_MHz": 25.2, "highest_NQR_line_MHz": 13.0}}}, "ground_state": {"method": "r²SCAN", "program": "dft", "energy_above_hull_meV_per_atom": 63, "magnetic_order": "antiferromagnetic"}, "notes_on_the_results": {"notes": ["By Löwdin's projections, Ga's p orbital along the axis of Vzz holds 0.80 electrons, and the two across it 0.92 each on average. These counts move charge from anions to cations, so they compare only between sites with like neighbours, and to about 0.03 electron. In our tests an imbalance of under 0.2 electron followed the gradient poorly.", "At Hf and Ti, a coarser mesh of k-points may change the gradient by up to a quarter, or by 0.04 × 10²¹ V/m² where it is small."]}, "run_times": {"this_property": ["r²SCAN single point with electric field gradients, 2 runs (20 atoms, spin-polarised): 46 s (588 k-points) and 49 s (250 k-points) on 16 vCPUs (AMD EPYC).", "r²SCAN single point (20 atoms, 250 k-points, spin-polarised): 61 s on 16 vCPUs (AMD EPYC).", "Together these used 42 vCPU-minutes."]}}